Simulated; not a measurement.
{"formula": "La2PdAl", "space_group": "R3m", "property": "relaxed structure and formation energy", "method": {"name": "r²SCAN", "program": "dft", "known_error": "On alloys and other crystals with few anions or none in our tests, it missed measured formation enthalpies by 0.05 eV per atom and volumes by 1.5% on average. Its competing phases and elements may have used any of our builds. Put on one zero, their energies agreed within 0.13 meV per atom in nine of ten, but about one magnetic run in fifty ended in another state."}, "notes": ["The hull is built from a list of measured and predicted phases of these elements, in the same method. Most of those were relaxed by a learned potential and then loosely by DFT, which in a few left the potential's cell as it was.", "In our tests the cohesive energies of 22 transition metals missed by 0.4 eV per atom on average, and a compound carries its elements' errors in proportion.", "The states at the Fermi level are averaged over about 0.1 eV.", "A label such as La1 counts that element's sites, in the structure's order.", "The formation energy is relative to double hcp La, fcc Pd (ferromagnetic in r²SCAN, unlike the real metal; the moments lower that metal by about 10 meV per Pd atom) and fcc Al.", "Our list of phases has no other structure of this formula, so none was compared."], "values": {"formation_energy_eV_per_atom": -0.564, "energy_above_hull_meV_per_atom": 91, "cohesive_energy_eV_per_atom": 4.45, "band_gap_eV": 0.0, "states_at_fermi_level_per_eV_per_atom": 0.93, "unenhanced_sommerfeld_coefficient_mJ_per_K2_per_mol_of_atoms": 2.2, "density_g_per_cm3": 6.73, "volume_Å3_per_atom": 25.35, "magnetic_order": "none", "dimensions_of_bonding": 3, "is_polar": true, "nearest_neighbours_Å": {"Pd–Al": 2.68, "La–Pd": 3.12, "La–Al": 3.15}, "neighbours": {"La1": "3 Pd at 3.12 Å, 4 Al (3 at 3.21 and 1 at 3.69 Å) and 4 La (3 at 3.35 and 1 at 3.45 Å)", "La2": "3 Al at 3.15 Å, 4 Pd (3 at 3.24 and 1 at 3.63 Å) and 4 La (3 at 3.35 and 1 at 3.45 Å)", "Pd": "3 Al at 2.68 Å and 7 La (3 at 3.12, 3 at 3.24 and 1 at 3.63 Å)", "Al": "3 Pd at 2.68 Å and 7 La (3 at 3.15, 3 at 3.21 and 1 at 3.69 Å)"}, "lowest_mixture_of_other_formulas": [{"formula": "LaAl", "space_group": "Cmcm", "share_of_atoms": 0.5, "formation_energy_eV_per_atom": -0.466, "structure_is_from": "the Materials Project"}, {"formula": "LaPd", "space_group": "Cmcm", "share_of_atoms": 0.5, "formation_energy_eV_per_atom": -0.844, "structure_is_from": "the Materials Project"}], "energy_above_that_mixture_meV_per_atom": 91}, "structure": {"cell": {"a": 4.628, "c": 16.4}, "sites": [["La", "3a", 0, 0, 0], ["La", "3a", 0, 0, 0.2101], ["Pd", "3a", 0, 0, 0.4317], ["Al", "3a", 0, 0, 0.7752]], "relaxed_in": "r²SCAN", "before_relaxation": {"source": "a calculated one from the Alexandria database", "space_group": "R3m", "cell": {"a": 4.622, "c": 16.879}, "sites": [["La", "3a", 0, 0, 0], ["La", "3a", 0, 0, 0.2045], ["Pd", "3a", 0, 0, 0.4281], ["Al", "3a", 0, 0, 0.7742]]}}, "notes_on_the_results": {"notes": ["DFT reaches this structure both by itself and after a learned potential has taken the relaxation's first steps. No distortion of lower symmetry was looked for, except any that an order of spins or orbitals brings, so the crystal may be unstable against one.", "No lower state came from starting with parallel or opposed spins."]}, "run_times": {"relaxation_and_ground_state": ["The learned potential PET-MAD, first guess at the structure, which DFT may not use (4 atoms): 10 s on 4 vCPUs (AMD EPYC).", "r²SCAN single point, 12 runs: from 9 s (4 atoms, 320 k-points, light settings) to 65 s (8 atoms, 160 k-points, spin-polarised, light settings) on 4 vCPUs (Intel Xeon), summing to 5.6 min.", "r²SCAN relaxation, 4 runs (4 atoms): from 15 s (196 k-points, 3 steps) to 95 s (320 k-points, spin-polarised, 12 steps) on 4 vCPUs (Intel Xeon), summing to 3.9 min.", "r²SCAN relaxation (4 atoms, 1,960 k-points, 7 steps): 31 s on 16 vCPUs (Intel Xeon).", "r²SCAN single point with band energies (4 atoms, 500 k-points, bands at 208 k-points): 20 s on 4 vCPUs (Intel Xeon).", "Together these used 48 vCPU-minutes."]}}